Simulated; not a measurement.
{"title": "A matched pair for the selective deposition of HfO₂: Hf(NMe₂)₄, with no inhibitor, on Pt(111) and on HfO₂", "precursor": "Hf(NMe₂)₄ [tetrakis(dimethylamido)hafnium]", "series": ["Selective deposition: Hf(NMe₂)₄ [tetrakis(dimethylamido)hafnium], with no inhibitor, on two surfaces. The first is each member in turn, and the second is amorphous HfO₂ with 6.7 OH per nm²"], "method": "Plane-wave PAW DFT, on periodic slabs. Learned potentials quenched any glass and proposed the poses and paths, and r²SCAN+rVV10 refined the lowest, so it gives the structures, bond lengths and charges. The other functionals' energies are single points on those structures, with hybrids only where the slab has a gap. A lower pose or path may exist, and only a few sorts of first reaction were searched.", "known_errors": "Such calculations failed our test of whether they predict a measured selectivity. A kinetic rule, which we fixed beforehand, turned their energies into a call of growth on one surface, on the other, or with no selectivity. It was right for 22 of 50 published cases (44%), where always saying “no selectivity” is right for 25. Of the 25 selective cases it got 6 and had 3 backwards, and it called 9 of the other 25 selective. Where all the functionals agreed it was right for 19 of 38. On 24 further cases it got 11, as does that same guess. This tests the slabs, the energies and that rule together, and says nothing of any one energy's accuracy. The simpler comparisons of rates that are given here weren't tested themselves, and neither they nor the methods' agreement should be read as a forecast of whether or where a film grows. Each surface is one small, ideal patch, which is taken to stay as it is. A rate is that of the most reactive site that was found, however scarce, so a face with few such sites can seem as reactive as one with many. Steps, grain boundaries, dirt, later reactions, the precursor's decomposition in the gas and the growth of nuclei are left out, so a ratio of first steps' rates isn't a film's selectivity. This method's transition states missed our check against measurements: r²SCAN+rVV10 put 18 of 19, mostly of small molecules on silicon and metals, lower against the gas than experiments do, and was off by 0.38 eV on average (76% of their mean size, or 3.7 decades in a rate at 250 °C), and rev-vdW-DF2 by 0.30 eV (59%). A second check judged r²SCAN+rVV10's mean errors by pass marks that we fixed beforehand. Its measurements are mostly of small molecules, and its desorptions mostly of weakly bound ones, near 200 K. The 55 free-energy barriers to desorption from metals were 22% off, mostly too high, which passes, but is no better than guessing one value for all (rev-vdW-DF2 was 30% off, mostly too low, and misses). Without Au and Ag r²SCAN+rVV10's error is 32%, which would miss. The 31 on bare oxides and graphite were 18% off, which passes (rev-vdW-DF2 was 29% off, and misses). The 20 prefactors of desorption were 1.5 decades off, mostly too high, which only just passes, but is no better than guessing one value for all. The 16 free-energy barriers to a first reaction on metals were 26% off, mostly too low, which misses (rev-vdW-DF2 was 26% off, mostly too low, and misses). The 14 free-energy barriers to a layer's decomposition on metals were 51% off, mostly too high, which misses, and is no better than guessing one value for all (rev-vdW-DF2 was 50% off, and misses). The worst was four times too high, in a perfect layer that left its fragments no free site, and 3 more layers gave no value. The 10 chances that a precursor reacts at a collision were 4.2 decades off, too high in 8, which misses, and is no better than guessing one value for all (rev-vdW-DF2 was 4.0 decades off, too high in 8, and misses). About half of those references are our estimates from the dose that saturates a face, whereas the calculation is for its best site. The 12 chances that H₂ or CH₄ reacts at a collision with a metal were 1.6 decades off, too high in 12, which passes (rev-vdW-DF2 was 1.0 decades off, too high in 10, and passes). The 43 full layers' densities were 27% off, which misses. On metals the outcome was right for 42 of 43 molecules that react on heating, and 18 of 27 that leave whole, which misses. Another 5 of its slowest cases hadn't ended. No rate was checked for a precursor of Mo, Ru or Hf, on a native oxide, or for any precursor on a layer.", "definitions": "Energies are electronic ones, in eV, with no zero-point term. A binding energy, a top and a reaction energy count from the surface and the molecule apart, and are negative where they lie lower. A reaction's top is its highest saddle, or what stands in for one, and its products may lie higher still. Its barrier is that top above the whole molecule's bound state, as it's given. No barrier was searched between that state and the gas or a path's start, so the desorption barrier is taken as the binding's size. A reaction's values are those of the site where its path was followed, and its product may lie lower at another. A table of the fastest reaction's rates takes each method's own fastest at each temperature. A star marks what is bound to the surface, and ·H a molecule or ligand that has taken up a hydrogen.", "rates": {"about": "Rates are by transition-state theory, from each named method's energies on r²SCAN+rVV10's structures, with a value for each temperature. The spread is the range of the methods' logarithms. rev-vdW-DF2 and optB88-vdW are close kin, so their agreement shows little. Gases are ideal, with their translation, rigid rotation, symmetry number and spin. Calculated vibrations are r²SCAN+rVV10's harmonic ones, of the whole molecule and of the surface's light atoms that it engages. A small imaginary one counts as real, and any under 50 cm⁻¹ is raised to that. Estimated vibrations come from a rule of ours, which turns a gas's rigid motions into soft vibrations and is fitted to calculated ones, so their prefactors are only typical ones. On 919 calculated states, most of them outside that fit, it misses the free energy's thermal part by 12% on average (about 13-fold in a rate at 280 °C), and by far more with bulky ligands, so it's shifted to match a like calculated state where there is one. Every site is taken to cover 0.2 nm², to match the calculated one, to ignore its neighbours and to trap each molecule that strikes it while it's empty. Desorption follows from that by detailed balance. “At once” marks a constant over kT/h, about 10¹³ s⁻¹, where this theory fails and no spread is given. A reaction's rate is how fast an unreacted site is converted for good, if that were its only reaction. A product can fall back until its by-product leaves, or until a further step uses it up, which is assumed to take a second. Only the time that a site spends unreacted is counted, so a rate can exceed that step's. An H atom that splits off an arriving molecule on a metal is assumed not to return. The rate includes the wait for a molecule, so it can't exceed the collisions, and methods that all reach that limit may still differ on the barrier. Tunnelling, other conformers and a weakly bound molecule's free gliding are left out, so the spread isn't the whole error. These are single steps on an ideal face, and not rates of growth.", "celsius": [150, 250, 350], "pressures_Pa": {"precursor": 10}}, "surfaces": {"Pt(111)": {"is": "bare Pt(111)", "work_function_eV": {"r²SCAN+rVV10": 5.82}}, "HfO₂": {"is": "amorphous HfO₂ with 6.7 OH per nm²", "note": "This is one patch of 1.2 nm² of one glass, whose sites differ from each other and from other patches'.", "slab's_band_edges_from_the_vacuum_eV": {"r²SCAN+rVV10": {"highest_filled": -5.69, "lowest_empty": -1.4}, "HSE06-D3(BJ)": {"highest_filled": -6.39, "lowest_empty": -1.07}}}}, "precursor_on_the_clean_surfaces": {"Pt(111)": {"cell": "1.07 nm², 64 atoms before the gas, 3×3 k-points and 570 eV", "doubts": ["Some of these results are doubtful; see the notes after them."], "whole_molecule": {"held_by": "4 bonds between its Hf and the face's Pt and 2 bonds between its N and the face's Pt", "shortest_distances_Å": {"its Hf to the face's Pt": 2.8, "its N to the face's Pt": 2.09}, "its_most_stretched_bond": "Hf–N, by 15%", "bader_charge_of_the_bound_molecule_e": 0.65, "binding_energy_eV": {"r²SCAN+rVV10": -4.27, "rev-vdW-DF2": -3.48, "optB88-vdW": -3.66, "spread": "0.79 eV (19%)"}, "vibrations": "calculated", "desorption": {"log10_rate_constant_per_second": {"r²SCAN+rVV10": [-26.0, -16.5, -10.0], "rev-vdW-DF2": [-16.6, -8.9, -3.7], "optB88-vdW": [-18.7, -10.6, -5.1], "spread": [9.4, 7.6, 6.3]}}}, "fastest_reaction_by_r²SCAN+rVV10_at_250_C": {"equation": "Hf(NMe₂)₄ → C₈H₂₃HfN₄* + H*, by C–H scission", "doubts": ["Some of these results are doubtful; see the notes after them."], "sort": "scission of one of its C–H bonds", "lengths_at_its_top_Å": {"C–H, parting": 1.72}, "bader_charge_of_the_gas's_atoms_at_its_end_e": 0.57, "barrier_eV": {"r²SCAN+rVV10": 0.75, "rev-vdW-DF2": 0.72, "optB88-vdW": 0.75, "spread": "0.03 eV (4%)"}, "reaction_energy_eV": {"r²SCAN+rVV10": -4.41, "rev-vdW-DF2": -3.47, "optB88-vdW": -3.49, "spread": "0.94 eV (21%)"}, "vibrations": "calculated", "notes_on_the_results": {"doubts": ["By r²SCAN+rVV10 at 250 °C its H could return within a second, so its rate holds only if that H is carried off.", "Its reaction energy is that of a lower form of the product, to which no way was calculated."]}}, "log10_rate_of_the_fastest_reaction_per_site_per_second": {"r²SCAN+rVV10": [4.1, 4.1, 4.0], "rev-vdW-DF2": [4.1, 4.1, 4.0], "optB88-vdW": [4.1, 4.1, 4.0], "spread": [0.0, 0.0, 0.0]}, "other_reactions": [{"equation": "Hf(NMe₂)₄ → Hf(NMe₂)₃* + NMe₂*", "doubts": ["Some of these results are doubtful; see the notes after them."], "r²SCAN+rVV10": {"reaction_energy_eV": -3.76}, "notes_on_the_results": {"doubts": ["At 250 °C its product mostly falls back.", "One of its bonds parts where no saddle was located, so its saddle is that of another stage.", "On its path the molecule comes near its periodic image, so the values include that contact.", "Its reaction energy is that of a lower form of the product, to which no way was calculated."]}}], "notes_on_the_results": {"doubts": ["The program warned of the electronic state or energy of the bound molecule (unconfirmed nonmagnetic state)."]}}, "HfO₂": {"cell": "1.19 nm², 105 atoms before the gas, 1×1 k-points and 540 eV", "doubts": ["Some of these results are doubtful; see the notes after them."], "whole_molecule": {"held_by": "1 bond between its Hf and the face's O, 1 bond between its N and the face's Hf and 1 hydrogen bond between its N and the face's H", "shortest_distances_Å": {"its Hf to the face's O": 2.13, "its N to the face's Hf": 2.33, "its N to the face's H": 1.88}, "its_most_stretched_bond": "Hf–N, by 11%", "bader_charge_of_the_bound_molecule_e": 0.07, "binding_energy_eV": {"r²SCAN+rVV10": -2.19, "rev-vdW-DF2": -1.83, "optB88-vdW": -2.14, "HSE06-D3(BJ)": -2.18, "ωB97M-V": -2.24, "spread": "0.41 eV (19%)"}, "vibrations": "calculated", "desorption": {"log10_rate_constant_per_second": {"r²SCAN+rVV10": [-2.5, 2.2, 5.5], "rev-vdW-DF2": [1.7, 5.7, 8.3], "optB88-vdW": [-1.9, 2.7, 5.9], "HSE06-D3(BJ)": [-2.4, 2.3, 5.5], "ωB97M-V": [-3.2, 1.7, 5.0], "spread": [4.9, 4.0, 3.3]}}}, "fastest_reaction_by_r²SCAN+rVV10_at_250_C": {"equation": "O–H* + Hf(NMe₂)₄ → O–Hf(NMe₂)₃* + HNMe₂", "doubts": ["Some of these results are doubtful; see the notes after them."], "sort": "exchange of its NMe₂ with the face's O–H", "lengths_at_its_top_Å": {"O–H, parting": 1.1, "H–N, forming": 1.5, "Hf–O, forming": 2.56}, "barrier_eV": {"r²SCAN+rVV10": 0.13, "rev-vdW-DF2": 0.16, "optB88-vdW": 0.12, "HSE06-D3(BJ)": 0.13, "ωB97M-V": 0.11, "spread": "0.05 eV (38%)"}, "desorption_barrier_of_the_by_product_eV": {"r²SCAN+rVV10": 1.08, "rev-vdW-DF2": 0.94, "optB88-vdW": 1.08, "HSE06-D3(BJ)": 0.92, "ωB97M-V": 1.17, "spread": "0.25 eV (23%)"}, "vibrations": "calculated and estimated", "notes_on_the_results": {"doubts": ["Another proposed path, which might be lower, came to nothing in DFT."]}}, "log10_rate_of_the_fastest_reaction_per_site_per_second": {"r²SCAN+rVV10": [4.1, 4.1, 4.0], "rev-vdW-DF2": [4.1, 4.1, 3.9], "optB88-vdW": [4.1, 4.1, 4.0], "HSE06-D3(BJ)": [4.1, 4.1, 4.0], "ωB97M-V": [4.1, 4.1, 4.0], "spread": [0.0, 0.0, 0.1]}, "other_reactions": [{"equation": "Hf(NMe₂)₄ → HfC₈H₂₄N₄(H)*, with what it took from the face in brackets", "no_result": "DFT followed it, but its top, its product or its rate was unsound, so its values are left out. As calculated it wasn't clearly faster than those that are given, though it might be."}, {"equation": "Hf(NMe₂)₄ → Hf(NMe₂)₃* + NMe₂*", "no_result": "DFT followed it, but its top, its product or its rate was unsound, so its values are left out. As calculated it wasn't clearly faster than those that are given, though it might be."}], "notes_on_the_results": {"doubts": ["The face has rearranged under the bound molecule, in that 1 of its Hf–O bonds parted. The binding includes that, and no barrier to it was searched for."]}}}, "comparison": {"about": "These are calculated steps on ideal slabs, and no forecast of whether or where a film grows, even where the methods agree. A rule that we built on such steps called 22 of 50 published cases of selective deposition rightly (44%), where always saying “no selectivity” gets 25. What follows comes from the same states as the rates above. The precursor's uptake is how often an empty site gains it for at least a second. Where the bound molecule stays that long, every collision is assumed to count, less any that a calculated saddle before that state turns back. Otherwise it's the collisions times the chance of its likeliest reaction that leaves its central atom there. It has a range where a product can fall back or carry that atom off, or where the whole molecule, if it ignored its neighbours, would fill most sites but leaves within a second, as the further step that uses that state up takes a second or no time. Where r²SCAN+rVV10 has a by-product leave within that second, its calculated exit is the further step, and gives no range.", "log10_of_the_precursor's_uptake_on_Pt(111)_over_that_on_HfO₂": {"r²SCAN+rVV10": [0.0, 0.0, 0.0], "rev-vdW-DF2": [0.0, 0.0, 0.2], "optB88-vdW": [0.0, 0.0, 0.0], "spread": [0.0, 0.0, 0.2]}, "at_250_C": "By r²SCAN+rVV10, on Pt(111) the precursor binds by 4.3 eV and stays, and is assumed to be taken up at every collision, which is an upper limit, as any barrier on its way in is left out. On HfO₂ the precursor is taken up by reacting (O–H* + Hf(NMe₂)₄ → O–Hf(NMe₂)₃* + HNMe₂), at about 10^4 s⁻¹. Its calculated uptake is within tenfold on the two by all 3 methods. It's over 1 s⁻¹ on both by all 3 methods."}, "run_times": {"about": "Measured hours of all the calculations that this pair draws on, most of which other records share. A card is a GPU.", "programs": ["dft", "dft", "PET-MAD-S 1.6.0", "dft-python", "simple-dftd3 1.7"], "r²SCAN+rVV10": {"core_hours": 748.6}, "rev-vdW-DF2": {"core_hours": 39.63}, "optB88-vdW": {"core_hours": 38.71}, "HSE06-D3(BJ)": {"core_hours": 3.02, "card_hours": 0.06}, "ωB97M-V": {"core_hours": 8.68, "card_hours": 0.14}, "searches, and other runs": {"core_hours": 130.13, "card_hours": 0.11}}}